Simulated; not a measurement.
{"material": "P-3m1 Ta₂C(01-11) on Pm-3m LaCd(110)", "family": "joints between two conductors", "design": {"substrate": "LaCd", "film": "Ta2C", "fit": 1}, "method": "One abrupt interface between two stoichiometric slabs in vacuum, at 0 K, with the film strained to the substrate. Indices are on the axes of each space group's standard setting. Each crystal was relaxed beforehand in r²SCAN+rVV10 in VASP. The learned potential PET-MAD ranked its faces and endings, and with D3 chose the arrangement, and but for magnetic metals and some other magnets set the film's thinning and inner displacements and each slab's far face, which DFT holds as they are. r²SCAN+rVV10 in our DFT code (PAW, 480 eV, dipole correction) relaxed up to 6 Å on each side of the interface, and the same atoms of each slab alone, for up to three pairs of endings. The values are those of the pair with the highest work of separation less the cost of its two cuts, which is the potential's less what the bare slabs gain in DFT.", "check_against_measurements": {"summary": "The works were compared with published values for 30 pairs. The 6 pairs of solid elements, whose values rest on estimated surface energies, were 0.27 J/m² off (root mean square), but the 24 of a metal on a carbide, nitride or boride, mostly measured as liquid drops and then raised by 28% (the median by which the solid metals' calculated surface energies exceed their liquids' measured surface tensions), were 1.3 J/m² too high on average, and their differences hardly beat predicting none (1.15 against 1.26 J/m²). The work functions of 41 faces, nearly all of elements, were 0.31 eV off, and 0.11 eV too low on average. Works between other compounds, and the distance, are unchecked. About a fifth of the library was added after this comparison: most of its magnets, ordered alloys and semimetals, every crystal of over 24 atoms, and those with Pr, Nd or a noble gas.", "properties": {"work of separation": {"bar": "missed, with an error in a change of 1.18 J/m², against a bar of 0.45 and 1.44 for predicting no change", "least_change_taken_as_resolved": "1.45 J/m²"}, "contact potential": {"bar": "missed, with an error in a change of 0.41 eV, against a bar of 0.30 and 0.82 for predicting no change", "least_change_taken_as_resolved": "0.45 eV"}}}, "warnings": ["Nothing tests how far the two crystals would react in time, or whether this interface could be grown. Other faces, endings or oxygen contents can give very different values."], "caution": "Some of these results are doubtful; see the notes after them.", "substrate": {"formula": "LaCd", "space_group": "Pm-3m", "lattice_lengths_A": [3.905, 3.905, 3.905], "face": "(110)", "cells_in_the_ending": 1, "outer_planes_before_relaxing": "LaCd, LaCd at 2.8 Å", "on_the_relaxed_bare_face": "each element's outermost atom lies at a depth of 0.0 Å for La and 0.2 Å for Cd", "bare_work_function_eV": 3.22}, "film": {"formula": "Ta2C", "space_group": "P-3m1", "lattice_lengths_A": [3.103, 3.103, 4.935], "face": "(01-11)", "cells_in_the_ending": 1, "outer_planes_before_relaxing": "TaC, Ta at 0.4 Å, TaC at 2.5 Å, Ta at 2.7 Å", "on_the_relaxed_bare_face": "each element's outermost atom lies at a depth of 0.0 Å for C and 0.0 Å for Ta", "note": "The lattice lengths are the unstrained crystal's, and the bare levels the strained film's.", "bare_work_function_eV": 4.54}, "fit": "5 cells of Ta₂C(01-11) on 4 of LaCd(110), with [5-4-13] along [1-12], in 86.3 Å² and 115 atoms; the film is strained by +0.7% and −1.7% in the plane and +0.7% along its normal", "values": {"work_of_separation_J_per_m2": 2.65, "shortest_distance_across_A": 2.63, "contact_potential_eV": 1.32}, "standard_errors": {}, "definitions": {"work_of_separation_J_per_m2": "The energy to part the interface into two relaxed slabs, with the film still strained.", "shortest_distance_across_A": "The shortest distance between an atom of the substrate and one of the film.", "contact_potential_eV": "The film's work function less the substrate's, on the bare faces that join."}, "search": ["the learned potential PET-MAD, with D3's dispersion, relaxed 32 placings, and has a work of separation of 2.86 J/m² for this one", "LaCd ends, before relaxing and in one cell of its face, in LaCd, LaCd at 2.8 Å", "Ta₂C ends, before relaxing and in one cell of its face, in TaC, Ta at 0.4 Å, TaC at 2.5 Å, Ta at 2.7 Å"], "other_endings": [], "bonding": "shortest distance across 2.63 Å (C–La, the film's atom first); contacts within 1.17 times their covalent radii and 0.7 Å of both atoms' shortest: C–La 4.6 per nm² at 2.63–2.77 Å, Ta–Cd 11.6 per nm² at 2.79–3.28 Å, Ta–La 4.6 per nm² at 3.06–3.33 Å", "structure": {"cell_A": [[7.811, 5.523, 0.0], [-7.811, 5.523, 0.0], [0.0, 0.0, 38.4]], "symbols": "La Cd La Cd La Cd La Cd La Cd La Cd La Cd La Cd La Cd La Cd La Cd La Cd La Cd La Cd La Cd La Cd La Cd La Cd La Cd La Cd Ta C Ta Ta C Ta Ta C Ta Ta C Ta Ta C Ta Ta C Ta Ta C Ta Ta C Ta Ta C Ta Ta C Ta Ta C Ta Ta C Ta Ta C Ta Ta C Ta Ta C Ta Ta C Ta Ta C Ta Ta C Ta Ta C Ta Ta C Ta Ta C Ta Ta C Ta Ta C Ta Ta C Ta Ta C Ta", "substrate_atoms": 40, "positions_from_the_learned_potential_A": [[-3.91, 5.52, 7.64], [-1.95, 8.28, 7.81], [3.9, 2.76, 10.48], [-1.95, 5.53, 10.29], [-3.91, 5.52, 13.16], [-1.95, 8.28, 13.16], [-3.9, 7.86, 15.79], [-1.93, 5.12, 15.99], [-4.03, 5.48, 18.71], [-2.08, 8.3, 18.62], [-0.0, 11.04, 7.64], [1.96, 2.76, 7.81], [-0.0, 2.76, 10.48], [-5.86, 5.53, 10.29], [0.0, 0.0, 13.16], [1.95, 2.76, 13.16], [0.01, 2.44, 15.9], [-5.93, 5.12, 15.93], [7.45, 5.57, 18.53], [2.26, 2.9, 18.61], [-0.0, 5.52, 7.64], [1.96, 8.28, 7.81], [-0.0, 8.28, 10.48], [1.96, 5.53, 10.29], [0.0, 5.52, 13.16], [1.95, 8.28, 13.16], [-0.05, 7.92, 15.83], [2.05, 5.09, 15.8], [0.36, 5.53, 18.57], [1.66, 8.53, 18.61], [3.9, 5.52, 7.64], [-1.95, 2.76, 7.81], [3.9, 8.28, 10.48], [5.86, 5.53, 10.29], [3.91, 5.52, 13.16], [-1.95, 2.76, 13.16], [3.87, 7.99, 15.98], [5.82, 5.09, 15.73], [4.1, 5.65, 18.52], [-1.82, 3.09, 18.62], [-2.15, 4.9, 30.73], [5.66, 6.33, 30.76], [4.1, 7.81, 30.44], [5.66, 6.15, 28.47], [4.1, 7.66, 28.32], [-2.15, 3.65, 28.12], [4.1, 7.39, 26.16], [-2.15, 3.39, 25.94], [-3.71, 4.92, 25.73], [-2.14, 3.12, 23.78], [-3.71, 4.65, 23.57], [4.1, 6.15, 23.39], [-3.69, 4.44, 21.5], [-5.24, 5.97, 21.18], [-2.14, 1.88, 21.12], [0.98, 4.9, 30.73], [0.98, 0.81, 30.76], [-0.59, 2.28, 30.44], [-6.83, 6.15, 28.47], [-0.58, 2.14, 28.32], [0.98, 3.65, 28.12], [-0.59, 1.87, 26.16], [0.98, 3.39, 25.94], [-0.59, 4.92, 25.73], [0.98, 3.13, 23.75], [-0.59, 4.65, 23.55], [-0.57, 0.63, 23.39], [-0.64, 4.46, 21.44], [-2.17, 5.98, 21.14], [1.0, 1.91, 21.05], [-5.27, 4.9, 30.73], [2.54, 6.33, 30.76], [0.98, 7.81, 30.44], [2.54, 6.15, 28.47], [0.98, 7.66, 28.32], [2.54, 9.17, 28.12], [0.98, 7.39, 26.16], [2.54, 8.91, 25.94], [-6.83, 4.92, 25.73], [2.53, 8.64, 23.77], [0.99, 10.17, 23.54], [0.96, 6.16, 23.38], [1.03, 9.99, 21.41], [-0.55, 0.44, 21.15], [2.53, 7.42, 21.09], [4.1, 4.9, 30.73], [-3.71, 6.33, 30.76], [2.54, 2.28, 30.44], [-3.71, 6.15, 28.47], [2.54, 2.14, 28.32], [4.1, 3.65, 28.12], [2.54, 1.87, 26.16], [4.1, 3.39, 25.94], [2.54, 4.92, 25.73], [4.1, 3.14, 23.75], [2.53, 4.65, 23.54], [-5.27, 6.16, 23.4], [2.5, 4.48, 21.39], [0.94, 5.97, 21.16], [-3.71, 7.48, 21.1], [-0.58, 10.42, 30.73], [-0.58, 6.33, 30.76], [-2.15, 7.81, 30.44], [-0.58, 6.15, 28.47], [-2.15, 7.66, 28.32], [-0.59, 9.17, 28.12], [-2.15, 7.39, 26.16], [-0.59, 8.91, 25.94], [5.66, 4.92, 25.73], [-0.59, 8.66, 23.75], [5.67, 4.65, 23.54], [-2.15, 6.17, 23.4], [5.68, 4.47, 21.39], [4.09, 5.97, 21.15], [-0.6, 7.46, 21.06]], "relaxed_positions_A": [[-3.91, 5.52, 7.64], [-1.95, 8.28, 7.81], [3.9, 2.76, 10.48], [-1.95, 5.53, 10.29], [-3.91, 5.52, 13.16], [-1.95, 8.28, 13.16], [-3.89, 7.88, 15.83], [-1.96, 5.11, 15.98], [-4.25, 5.28, 18.68], [-2.04, 8.26, 18.66], [-0.0, 11.04, 7.64], [1.96, 2.76, 7.81], [-0.0, 2.76, 10.48], [-5.86, 5.53, 10.29], [0.0, 0.0, 13.16], [1.95, 2.76, 13.16], [0.07, 2.47, 15.96], [-5.97, 5.14, 15.84], [7.5, 5.58, 18.57], [2.38, 2.83, 18.72], [-0.0, 5.52, 7.64], [1.96, 8.28, 7.81], [-0.0, 8.28, 10.48], [1.96, 5.53, 10.29], [0.0, 5.52, 13.16], [1.95, 8.28, 13.16], [-0.05, 7.89, 15.84], [2.04, 5.14, 15.82], [0.27, 5.32, 18.66], [1.39, 8.38, 18.74], [3.9, 5.52, 7.64], [-1.95, 2.76, 7.81], [3.9, 8.28, 10.48], [5.86, 5.53, 10.29], [3.91, 5.52, 13.16], [-1.95, 2.76, 13.16], [3.82, 8.0, 15.98], [5.82, 5.11, 15.76], [4.04, 5.6, 18.59], [-1.95, 3.02, 18.63], [-2.07, 4.92, 30.78], [5.74, 6.35, 30.81], [4.18, 7.83, 30.49], [5.74, 6.17, 28.52], [4.18, 7.68, 28.38], [-2.07, 3.67, 28.17], [4.18, 7.41, 26.21], [-2.07, 3.41, 25.99], [-3.63, 4.94, 25.78], [-2.07, 3.12, 23.84], [-3.63, 4.67, 23.64], [4.17, 6.16, 23.43], [-3.6, 4.46, 21.55], [-5.16, 5.96, 21.21], [-2.07, 1.88, 21.17], [1.05, 4.92, 30.78], [1.05, 0.83, 30.81], [-0.51, 2.31, 30.49], [-6.76, 6.17, 28.52], [-0.51, 2.16, 28.38], [1.05, 3.67, 28.17], [-0.51, 1.89, 26.21], [1.05, 3.41, 25.99], [-0.51, 4.94, 25.78], [1.05, 3.13, 23.83], [-0.51, 4.67, 23.64], [-0.5, 0.64, 23.43], [-0.54, 4.46, 21.54], [-2.07, 5.96, 21.19], [1.06, 1.9, 21.1], [-5.19, 4.92, 30.78], [2.62, 6.35, 30.81], [1.05, 7.83, 30.49], [2.62, 6.17, 28.52], [1.05, 7.68, 28.38], [2.61, 9.2, 28.17], [1.05, 7.41, 26.21], [2.61, 8.93, 25.99], [-6.76, 4.94, 25.78], [2.61, 8.65, 23.83], [1.06, 10.18, 23.61], [1.05, 6.17, 23.44], [1.09, 10.0, 21.47], [-0.48, 0.43, 21.18], [2.61, 7.42, 21.12], [4.18, 4.92, 30.78], [-3.63, 6.35, 30.81], [2.61, 2.31, 30.49], [-3.63, 6.17, 28.52], [2.62, 2.16, 28.38], [4.18, 3.67, 28.17], [2.61, 1.89, 26.21], [4.18, 3.41, 25.99], [2.61, 4.94, 25.78], [4.18, 3.14, 23.82], [2.61, 4.66, 23.61], [-5.19, 6.18, 23.44], [2.58, 4.47, 21.46], [1.02, 5.96, 21.21], [-3.62, 7.46, 21.1], [-0.51, 10.44, 30.78], [-0.51, 6.35, 30.81], [-2.07, 7.83, 30.49], [-0.51, 6.17, 28.52], [-2.07, 7.68, 28.38], [-0.51, 9.2, 28.17], [-2.07, 7.41, 26.21], [-0.51, 8.93, 25.99], [5.74, 4.94, 25.78], [-0.51, 8.66, 23.82], [5.74, 4.66, 23.6], [-2.07, 6.19, 23.46], [5.74, 4.47, 21.45], [4.16, 5.95, 21.19], [-0.52, 7.45, 21.1]], "largest_force_eV_per_A": 0.075}, "notes_on_the_results": {"warnings": ["In the joined cell, through much of the slab of LaCd, some distances between neighbours have changed by about 0.3 Å beyond any strain, so it may no longer have the structure that is named."]}, "run_times": ["structure search with the learned potential PET-MAD and D3 (115 atoms): 183 s on 16 vCPUs (AMD EPYC).", "r²SCAN+rVV10 relaxation of a slab in our DFT code, 3 runs (40 to 115 atoms): 37 to 416 s each on 16 vCPUs (AMD EPYC).", "r²SCAN+rVV10 single point of a slab in our DFT code, 3 runs (40 to 115 atoms): 59 to 303 s each on 16 vCPUs (AMD EPYC, Intel Xeon)."]}